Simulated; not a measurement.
{"formula": "Ba4GeP4", "space_group": "P4_2/nmc", "property": "band gap", "method": {"name": "HSE06, without phonons or spin–orbit coupling, but for the values that name the coupling", "program": "dft", "known_error": "In our tests on 27 semiconductors to which it gave under 1 eV, HSE06 missed the measured gap by 0.2 eV on average."}, "notes": ["HSE06's band edges were sought on its k-mesh, at points where the ground state's bands lie at or near their edges, and where its own levels pointed to a narrower gap. So a place that symmetry doesn't fix is usually taken from those bands, and is only rough.", "Coordinates of k are in the reciprocal axes of the conventional cell."], "caution": "The crystal's structure or ground state is in some doubt; see the notes after the results.", "structure": {"origin_choice": 2, "cell": {"a": 9.17, "c": 6.686}, "sites": [["Ba", "8g", 0.25, 0.019, 0.5682], ["Ge", "2a", 0.75, 0.25, 0.75], ["P", "8g", 0.25, 0.5322, 0.0547]], "relaxed_in": "r²SCAN+rVV10", "starting_structure": "a calculated one from the Alexandria database"}, "values": {"band_gap_eV": 0.98, "gap_type": "indirect", "valence_top_at": "Γ", "conduction_bottom_at": "near k = (0, 0, 0.25)", "least_direct_gap_eV": 1.05, "least_direct_gap_at": "near k = (0, 0, 0.18)", "band_gap_with_spin_orbit_eV": 0.96}, "ground_state": {"method": "r²SCAN+rVV10", "program": "dft", "energy_above_hull_meV_per_atom": 31, "band_gap_eV": 0.55, "magnetic_order": "none"}, "notes_on_the_results": {"notes": ["At their nearest, the two edges' k-points lie 0.23 Å⁻¹ apart.", "The gap with spin–orbit coupling is HSE06's, less the 0.02 eV that the coupling takes from the gap in r²SCAN on this structure.", "The remaining notes are on the crystal's structure and ground state.", "The crystal lies 31 meV per atom above another structure of this formula, one from the Materials Project in space group P-43n."]}, "run_times": {"this_property": ["HSE06 single point with band energies (18 atoms, 36 k-points, bands at 5 k-points): 24 s on 32 vCPUs (AMD EPYC).", "r²SCAN single point, 2 runs (18 atoms): 11 s (16 k-points) and 16 s (72 k-points) on 4 vCPUs (AMD EPYC).", "r²SCAN single point with band energies, 2 runs (18 atoms, 54 k-points): 8 s (bands at 14 k-points) and 12 s (bands at 48 k-points) on 16 vCPUs (AMD EPYC).", "r²SCAN+SOC single point with band energies (18 atoms, 36 k-points, with a search for the band edges over many further k-points): 33 s on 16 vCPUs (AMD EPYC).", "Together these used 29 vCPU-minutes.", "Of these, the runs added for a study of the band edges with spin–orbit coupling (methods run: r²SCAN, r²SCAN+SOC) used 16 vCPU-minutes.", "A calculation may also rest on runs that weren't added for it."]}}